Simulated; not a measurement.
{"formula": "Li2B12H12", "space_group": "P2_1/c", "property": "electric field gradients and quadrupole couplings", "method": {"name": "r²SCAN", "program": "dft", "known_error": "In our tests on 74 crystals, 83 quadrupole couplings of various elements lay typically 10% from the measured ones, and within 25% four times in five, though small ones can be far off."}, "notes": ["The gradients are for atoms at rest. Vzz is the tensor's principal value of largest size. A coupling is the size of eQVzz/h, for the isotope's tabulated quadrupole moment Q (Stone, IAEA, INDC(NDS)-0833, 2021). A site's number counts its element's sites in the structure's order.", "Our tests had no ²H.", "The remaining notes are on the crystal's structure and ground state.", "The gap in r²SCAN is typically 20 to 30% too narrow, by our tests."], "caution": "The crystal's structure or ground state is in some doubt; see the notes after the results.", "structure": {"cell": {"a": 6.724, "b": 9.36, "c": 9.802, "beta": 131.44}, "sites": [["Li", "4e", 0.1258, 0.1722, 0.2195], ["B", "4e", 0.2581, 0.5962, 0.316], ["B", "4e", 0.1857, 0.0433, 0.9003], ["B", "4e", 0.3188, 0.0836, 0.7973], ["B", "4e", 0.3381, 0.6162, 0.5276], ["B", "4e", 0.5526, 0.5514, 0.3603], ["B", "4e", 0.4371, 0.1752, -0.0023], ["H", "4e", 0.0839, 0.6637, 0.1855], ["H", "4e", -0.0392, 0.0712, 0.8266], ["H", "4e", 0.1891, 0.1409, 0.6517], ["H", "4e", 0.2223, 0.6995, 0.546], ["H", "4e", 0.5785, 0.5855, 0.2552], ["H", "4e", 0.3971, 0.1999, 0.4981]], "relaxed_in": "r²SCAN", "starting_structure": "a calculated one from the Materials Project"}, "values": {"sites": {"Li": {"Vzz_1e21_V_per_m2": -0.057, "asymmetry": 0.67, "isotope": "7Li", "quadrupole_coupling_size_MHz": 0.055, "highest_NQR_line_MHz": 0.03}, "B1": {"Vzz_1e21_V_per_m2": -0.85, "asymmetry": 0.07, "Vzz_axis": "towards a neighbouring H", "isotope": "11B", "quadrupole_coupling_size_MHz": 0.836, "highest_NQR_line_MHz": 0.418}, "B2": {"Vzz_1e21_V_per_m2": -0.85, "asymmetry": 0.12, "Vzz_axis": "towards a neighbouring H", "isotope": "11B", "quadrupole_coupling_size_MHz": 0.839, "highest_NQR_line_MHz": 0.42}, "B3": {"Vzz_1e21_V_per_m2": -0.72, "asymmetry": 0.12, "Vzz_axis": "towards a neighbouring H", "isotope": "11B", "quadrupole_coupling_size_MHz": 0.707, "highest_NQR_line_MHz": 0.354}, "B4": {"Vzz_1e21_V_per_m2": -0.75, "asymmetry": 0.1, "Vzz_axis": "towards a neighbouring H", "isotope": "11B", "quadrupole_coupling_size_MHz": 0.738, "highest_NQR_line_MHz": 0.37}, "B5": {"Vzz_1e21_V_per_m2": -0.65, "asymmetry": 0.08, "Vzz_axis": "towards a neighbouring H", "isotope": "11B", "quadrupole_coupling_size_MHz": 0.641, "highest_NQR_line_MHz": 0.321}, "B6": {"Vzz_1e21_V_per_m2": -0.69, "asymmetry": 0.05, "Vzz_axis": "towards a neighbouring H", "isotope": "11B", "quadrupole_coupling_size_MHz": 0.676, "highest_NQR_line_MHz": 0.338}, "H1": {"Vzz_1e21_V_per_m2": 1.95, "asymmetry": 0.08, "isotope": "2H", "quadrupole_coupling_size_MHz": 0.135, "highest_NQR_line_MHz": 0.104}, "H2": {"Vzz_1e21_V_per_m2": 1.93, "asymmetry": 0.05, "isotope": "2H", "quadrupole_coupling_size_MHz": 0.133, "highest_NQR_line_MHz": 0.102}, "H3": {"Vzz_1e21_V_per_m2": 1.92, "asymmetry": 0.11, "isotope": "2H", "quadrupole_coupling_size_MHz": 0.133, "highest_NQR_line_MHz": 0.103}, "H4": {"Vzz_1e21_V_per_m2": 1.91, "asymmetry": 0.09, "isotope": "2H", "quadrupole_coupling_size_MHz": 0.132, "highest_NQR_line_MHz": 0.102}, "H5": {"Vzz_1e21_V_per_m2": 2.13, "asymmetry": 0.06, "isotope": "2H", "quadrupole_coupling_size_MHz": 0.147, "highest_NQR_line_MHz": 0.113}, "H6": {"Vzz_1e21_V_per_m2": 1.92, "asymmetry": 0.09, "isotope": "2H", "quadrupole_coupling_size_MHz": 0.132, "highest_NQR_line_MHz": 0.102}}}, "ground_state": {"method": "r²SCAN", "program": "dft", "energy_above_hull_meV_per_atom": 0, "magnetic_order": "none"}, "notes_on_the_results": {"notes": ["By Löwdin's projections, B1's p orbital along the axis of Vzz holds 0.96 electrons, and the two across it 0.75 each on average; B2's p orbital along the axis of Vzz holds 0.97 electrons, and the two across it 0.76 each on average; B4's p orbital along the axis of Vzz holds 0.96 electrons, and the two across it 0.76 each on average. These counts move charge from anions to cations, so they compare only between sites with like neighbours, and to about 0.03 electron. In our tests such counts followed large changes of a gradient, but not always those of about 10%.", "The remaining notes are on the crystal's structure and ground state.", "The crystal's relaxation moved far from the starting structure."]}, "run_times": {"this_property": ["r²SCAN single point with electric field gradients (52 atoms, 90 k-points): 5 s on 16 vCPUs (AMD EPYC).", "r²SCAN single point (52 atoms, 90 k-points): 8 s on 16 vCPUs (AMD EPYC).", "Together these used 3.5 vCPU-minutes."]}}